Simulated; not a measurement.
{"formula": "MnB2O4", "space_group": "C2/c", "property": "band gap and magnetic moments under pressure", "method": {"name": "r²SCAN+U (U = 1.7 eV on Mn), from cells of slightly less and more volume with the shape and atoms relaxed, at 0 K", "program": "dft", "known_error": "In our tests of r²SCAN on nine mostly stiff crystals without moments, the gap's dE/d ln V was on average 1.0 eV from the measured one and its dE/dP 7 meV per GPa, though a soft crystal's error per GPa can be many times that, and those tests say nothing of a magnet's slopes."}, "notes": ["The remaining notes are on the crystal's structure and ground state.", "In our tests on oxides of divalent Mn or Ni, the gap in r²SCAN with a U was mostly too narrow, by up to 1.8 eV.", "r²SCAN+U can choose the wrong magnetic order, or give one to a crystal that really has none."], "caution": "Some of these results are doubtful; see the notes after them.", "structure": {"cell": {"a": 9.625, "b": 5.806, "c": 4.451, "beta": 108.15}, "sites": [["Mn", "4e", 0, 0.1756, 0.25], ["B", "8f", 0.1921, 0.392, 0.886], ["O", "8f", 0.145, 0.422, 0.5471], ["O", "8f", 0.1466, 0.1574, 0.971]], "relaxed_in": "r²SCAN+U (U = 1.7 eV on Mn)", "starting_structure": "a calculated one from the Open Quantum Materials Database"}, "values": {"gap_slope_with_pressure_meV_per_GPa": null, "gap_slope_with_log_volume_eV": null, "least_direct_gap_slope_with_log_volume_eV": 1.08, "log_moment_slope_with_log_volume": 0.13, "hydrostatic_bulk_modulus_GPa": 143}, "ground_state": {"method": "r²SCAN+U", "program": "dft", "energy_above_hull_meV_per_atom": 27, "band_gap_eV": 4.74, "magnetic_order": "antiferromagnetic"}, "notes_on_the_results": {"notes": ["With 2% less and more volume (steps of 0.02 in ln V), and the shape and atoms relaxed, in the same magnetic order, the pressure changes by +3.16 and −2.58 GPa, which is a bulk modulus of 143 GPa. Each 1% of volume changes a by 0.29%, b by 0.46% and c by 0.11%, and the angles too.", "The r²SCAN+U gap changes by −20 meV when squeezed and by −9 meV when stretched. Those make no single slope, as the bottom of the conduction bands moves to another k-point when stretched. The squeezed side alone gives a dE/d ln V of 1.00 eV and the stretched side −0.47, and neither counts as a result.", "The least direct gap changes by −18 meV when squeezed and by +25 meV when stretched, so its dE/d ln V is 1.08 eV and its dE/dP is −7.5 meV per GPa.", "The integral of the spin density's size, which is 0.70 μB per atom, changes by −0.26% when squeezed and by +0.25% when stretched, so d ln m/d ln V is 0.13.", "The remaining notes are on the crystal's structure and ground state.", "Another structure of this formula, one from the Materials Project in space group P2_1/c, lies 7 meV per atom below the crystal."]}, "run_times": {"this_property": ["r²SCAN+U relaxation in a fixed cell, 9 runs (28 atoms, 168 k-points, spin-polarised): from 16 s (1 step) to 72 s (4 steps) on 16 vCPUs (Intel Xeon), summing to 6.9 min.", "r²SCAN+U single point with band energies, 3 runs (28 atoms, 168 k-points, spin-polarised): from 26 s (bands at 71 k-points) to 63 s (bands at 64 k-points) on 16 vCPUs, summing to 2.3 min.", "Together these used 2.4 vCPU-hours."]}}